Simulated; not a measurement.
{"formula": "LaFe4Ga8", "space_group": "I4/mmm", "property": "orbital make-up of the electronic states", "method": {"name": "r²SCAN, with Löwdin's projections of the states", "program": "our DFT code", "known_error": "In our tests on 61 crystals, our DFT code and VASP agreed within 0.05 eV on a centre and 1 point on a share nine times in ten, but another choice of orbitals often changes a share by 10 to 60% of itself, and typically moves a centre by 0.1 eV, or by 0.3 for an early metal's d and 0.7 for a metal's p."}, "notes": ["Our DFT code projects the states on free atoms' orbitals, made orthogonal by Löwdin's method, and our own script averages over energy, so counts and shares are approximate.", "A shell's centre is the mean energy of the middle 80% of its filled states, over all its element's atoms, and its marks are the means around their 10% and 90% points. Its count includes its share of the bonds, so a formally empty shell has one too.", "Energies are from the Fermi level, and states are counted down to −12 eV, or −17 for La 5d, Ga 4s and Ga 4p. A shell may have gaps between its marks, so its centre is a mean and needn't be a level. Weight in a distant band can pull a mark far out, and the centre too.", "Densities of states are of both spins, and are converged to about 5%, except beside narrow peaks and in dips. Those at the Fermi level are averaged over about 0.1 eV, so beside a steep edge they take in its tail.", "The rest of the states lies in shells that aren't named, such as most elements' outer s, or in no orbital, as between the atoms. Most metals' empty p shells aren't projected on, so their neighbours' counts and shares take in part of that weight.", "The d shell of La is wide enough to take in part of the neighbours' states, so its weight in the filled states and at the Fermi level can be too high.", "The f shell of La is empty in the free atom, so its count is mixed in from other states, and its weight in the filled states and at the Fermi level depends much on the projection.", "The remaining notes are on the crystal's structure and ground state.", "r²SCAN puts the magnetic metals Cr, Fe and Co too low in energy beside many of their compounds, so one that has been made can seem unstable, most of all where that element is among its competing phases.", "r²SCAN can give a metal moments that are too large, or that the real one lacks, and can choose the wrong order."], "caution": "The crystal's structure or ground state is in some doubt; see the notes after the results.", "structure": {"cell": {"a": 8.884, "c": 5.072}, "sites": [["La", "2a", 0, 0, 0], ["Fe", "8f", 0.25, 0.25, 0.25], ["Ga", "8i", 0.3449, 0, 0], ["Ga", "8j", 0.2649, 0.5, 0]], "relaxed_in": "r²SCAN", "starting_structure": "a calculated one from the Alexandria database"}, "values": {"filled_shells": {"La 5d": {"electrons_per_atom": 2.5, "centre_eV": -2.8, "lower_mark_eV": -7.3, "upper_mark_eV": -0.5}, "La 4f": {"electrons_per_atom": 0.2, "centre_eV": -1.59, "lower_mark_eV": -4.7, "upper_mark_eV": -0.2}, "Fe 3d": {"electrons_per_atom": 6.8, "centre_eV": -2.35, "lower_mark_eV": -4.2, "upper_mark_eV": -0.6}, "Ga 4s": {"electrons_per_atom": 1.1, "centre_eV": -6.73, "lower_mark_eV": -10.5, "upper_mark_eV": -2.3}, "Ga 4p": {"electrons_per_atom": 2.2, "centre_eV": -4.02, "lower_mark_eV": -9.2, "upper_mark_eV": -0.8}}, "states_at_the_fermi_level_per_eV_per_atom": 0.39, "mean_states_per_eV_per_atom_in_ranges_from_the_fermi_level": {"−1.5 to 0 eV": 0.63, "−0.3 to 0 eV": 0.61, "0 to 0.3 eV": 0.34, "0 to 1.5 eV": 0.43}, "shares_at_the_fermi_level_percent": {"Fe 3d": 56, "Ga 4p": 27, "La 5d": 6, "Ga 4s": 5, "La 4f": 2, "the rest": 5}, "states_at_the_fermi_level_per_eV_per_atom_of_its_element": {"La 5d": 0.31, "La 4f": 0.086, "Fe 3d": 0.7, "Ga 4s": 0.031, "Ga 4p": 0.17}}, "ground_state": {"method": "r²SCAN", "program": "our DFT code", "energy_above_hull_meV_per_atom": 52, "magnetic_order": "antiferromagnetic"}, "notes_on_the_results": {"notes": ["Within 1.5 eV of the Fermi level the density of states, per eV and atom and averaged over about 0.1 eV, is highest (0.76) at −0.70 eV. Within 1.5 eV of the Fermi level it is lowest (0.32) at +0.35 eV.", "The remaining notes are on the crystal's structure and ground state.", "In its magnetic order, a distortion strains the crystal by up to 0.3% and shifts atoms by up to 0.02 Å, which is averaged out in the structure that is given."]}, "run_times": {"this_property": ["Our DFT code, r²SCAN single point with density of states (26 atoms, 112 k-points, 832-point k-mesh for the density of states, spin-polarised): 3.7 min on 16 vCPUs (AMD EPYC)."]}}